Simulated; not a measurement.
{"material": "amorphous Sr₀.₇Ga₀.₃O₁.₁₅ on Ge", "family": "amorphous insulators on silicon, germanium and other cubic channels", "design": {"channel": "Ge", "host": "Sr", "guest": "Ga", "share": 0.3, "nitrogen": 0}, "what": "one periodic stack of amorphous Sr₀.₇Ga₀.₃O₁.₁₅ and Ge(001), with two interfaces", "formula": "Ga18Sr42Ge88O85", "method": "A stack is periodic, with two abrupt interfaces on Ge(001), and has no native oxide, interlayer, hydrogen or fixed charge. The insulator has just enough extra anions to take the electrons of the faces' cut bonds. The insulator was melted and quenched between the faces by the learned potential PET-MAD, with every mass set to 25 u, under restraints that keep the channel whole, its back bonds free of anions, the anions apart and the film unpolarised. Then r²SCAN relaxed it for up to about eight steps at one k-point, with the channel's inner planes held, and lined up the two sides by the potentials at their atoms. The insulator's edges are medians over 6 cells of the glass alone, which PET-MAD quenched and r²SCAN relaxed. They are from PBE0 with 1/ε∞ of exact exchange, in one snapshot of PET-MAD's zero-point and 300 K vibrations. The channel's edges are HSE06's at r²SCAN's lattice, with the valence edge raised as spin–orbit coupling raises r²SCAN's. The code is our DFT code, but for the channel's lattice and spin–orbit shift and the glass's ε∞, which are VASP's.", "check_against_measurements": {"summary": "This method failed its check, against internal photoemission from one group on 12 channels and photoemission from seven groups on silicon. Between channels, a change in the insulator's conduction edge over the channel's valence edge was 0.68 eV off (root mean square), where 0.5 was allowed and predicting no change gives 0.70. A change of insulator was 0.69 eV off for electrons, against 0.64, and 0.87 for holes, against 0.92. Without silica, both were about twice as far off as predicting no change. Against internal photoemission, the conduction edges of insulators other than silica lay 0.5 eV too low on silicon, on average, and 0.5 eV too high on germanium. Barriers for holes were 0.7 eV too high on average, and Al₂O₃'s and HfO₂'s on silicon 0.9 to 2.3 eV too high. Nine of the alloy channels weren't compared, SiGe among them. The channel's gap, which the barrier for electrons subtracts, is unchecked, as are the density, the permittivity and the bonds.", "properties": {}}, "caveats": ["The potential feels no long-range field, and it sets where the ions near the interface end up, and so the interface's dipole. Melting eight pairs again in r²SCAN moved their mean barriers by up to 0.7 eV, and the standard errors leave that out.", "A stack has a gap if r²SCAN gives it over 0.3 eV at its one k-point. The others are averaged in, and the mean is unsound if they are the majority.", "By our own rule, a cell is partly crystallised if its cations' strongest Bragg peak is over half a perfect crystal's. Glassy ones have 0.15 to 0.4 of it, and some lie between.", "The hybrid's gaps of these glasses can miss those of real films by about 2 eV either way. Silica's is 9.9 eV against a measured 8.9 (Afanas'ev and Stesmans, 2000)."], "this_stack": {"electron_barrier_ev": 1.541, "hole_barrier_ev": 2.837, "r2scan_gap_at_one_k_point_ev": 0.626}, "mean_of_all_stacks": {"electron_barrier_ev": 1.723, "hole_barrier_ev": 2.655, "percent_with_a_gap": 100.0}, "partly_crystallised": false, "strongest_bragg_peak_of_the_cations": 0.186, "mean_atom_of_the_channel_faces": {"bonds_to_insulator_anions": 2.062, "bonds_to_insulator_cations": 0.0, "bonds_along_the_face": 0.0, "share_with_under_four_bonds": 0.0}, "largest_force_left_ev_angstrom": 0.186, "quench_ps": 13.8, "structure_from_learned_potential": {"lattice_angstrom": [[11.361, 0.0, 0.0], [0.0, 11.361, 0.0], [0.0, 0.0, 35.296]], "sites_fractional": [["Ge", 0.9803, 0.9682, 0.3999], ["Ge", 0.2699, 0.2527, 0.4076], ["Ge", 0.0318, 0.5263, 0.4217], ["Ge", 0.2378, 0.7468, 0.4036], ["Ge", 0.532, 0.0127, 0.404], ["Ge", 0.7417, 0.2295, 0.4044], ["Ge", 0.4838, 0.4658, 0.405], ["Ge", 0.7649, 0.7536, 0.4017], ["Ge", 0.1216, 0.3779, 0.3696], ["Ge", 0.3801, 0.1197, 0.3652], ["Ge", 0.1218, 0.8661, 0.3595], ["Ge", 0.377, 0.6204, 0.3659], ["Ge", 0.625, 0.3641, 0.3632], ["Ge", 0.8768, 0.1214, 0.3625], ["Ge", 0.6311, 0.8717, 0.3613], ["Ge", 0.8858, 0.6073, 0.3663], ["Ge", 0.0039, 0.253, 0.3247], ["Ge", 0.2505, 0.9991, 0.3235], ["Ge", 0.9933, 0.7405, 0.3219], ["Ge", 0.2472, 0.4974, 0.3249], ["Ge", 0.4974, 0.2456, 0.3225], ["Ge", 0.751, 0.0, 0.3216], ["Ge", 0.4987, 0.7474, 0.3236], ["Ge", 0.7496, 0.4975, 0.3241], ["Ge", 0.125, 0.125, 0.2816], ["Ge", 0.375, 0.375, 0.2816], ["Ge", 0.125, 0.625, 0.2816], ["Ge", 0.375, 0.875, 0.2816], ["Ge", 0.625, 0.125, 0.2816], ["Ge", 0.875, 0.375, 0.2816], ["Ge", 0.625, 0.625, 0.2816], ["Ge", 0.875, 0.875, 0.2816], ["Ge", 0.0, 0.0, 0.2414], ["Ge", 0.25, 0.25, 0.2414], ["Ge", 0.0, 0.5, 0.2414], ["Ge", 0.25, 0.75, 0.2414], ["Ge", 0.5, 0.0, 0.2414], ["Ge", 0.75, 0.25, 0.2414], ["Ge", 0.5, 0.5, 0.2414], ["Ge", 0.75, 0.75, 0.2414], ["Ge", 0.125, 0.375, 0.2012], ["Ge", 0.375, 0.125, 0.2012], ["Ge", 0.125, 0.875, 0.2012], ["Ge", 0.375, 0.625, 0.2012], ["Ge", 0.625, 0.375, 0.2012], ["Ge", 0.875, 0.125, 0.2012], ["Ge", 0.625, 0.875, 0.2012], ["Ge", 0.875, 0.625, 0.2012], ["Ge", 0.0, 0.25, 0.1609], ["Ge", 0.25, 0.0, 0.1609], ["Ge", 0.0, 0.75, 0.1609], ["Ge", 0.25, 0.5, 0.1609], ["Ge", 0.5, 0.25, 0.1609], ["Ge", 0.75, 0.0, 0.1609], ["Ge", 0.5, 0.75, 0.1609], ["Ge", 0.75, 0.5, 0.1609], ["Ge", 0.125, 0.125, 0.1207], ["Ge", 0.375, 0.375, 0.1207], ["Ge", 0.125, 0.625, 0.1207], ["Ge", 0.375, 0.875, 0.1207], ["Ge", 0.625, 0.125, 0.1207], ["Ge", 0.875, 0.375, 0.1207], ["Ge", 0.625, 0.625, 0.1207], ["Ge", 0.875, 0.875, 0.1207], ["Ge", 0.0013, 0.0012, 0.0793], ["Ge", 0.25, 0.248, 0.0797], ["Ge", 0.9988, 0.5044, 0.0798], ["Ge", 0.246, 0.755, 0.078], ["Ge", 0.5014, 0.0014, 0.0801], ["Ge", 0.749, 0.249, 0.0813], ["Ge", 0.4947, 0.509, 0.0804], ["Ge", 0.7517, 0.7464, 0.0795], ["Ge", 0.1208, 0.3738, 0.0416], ["Ge", 0.384, 0.1308, 0.039], ["Ge", 0.1281, 0.8867, 0.0354], ["Ge", 0.3714, 0.6321, 0.0377], ["Ge", 0.6295, 0.3856, 0.0449], ["Ge", 0.8688, 0.1216, 0.0411], ["Ge", 0.6239, 0.8717, 0.0412], ["Ge", 0.8817, 0.6312, 0.0368], ["Ge", 0.9759, 0.2659, 0.0035], ["Ge", 0.2821, 0.9949, 0.9962], ["Ge", 0.9818, 0.7815, 0.9945], ["Ge", 0.2508, 0.4892, 0.0015], ["Ge", 0.4946, 0.2844, 0.0034], ["Ge", 0.7541, 0.9849, 0.001], ["Ge", 0.4899, 0.7712, 0.9973], ["Ge", 0.7656, 0.4834, 0.0014], ["Ga", 0.3385, 0.4965, 0.8727], ["O", 0.5692, 0.9169, 0.5401], ["O", 0.1996, 0.8917, 0.8751], ["Sr", 0.4931, 0.5084, 0.943], ["O", 0.0073, 0.1235, 0.5214], ["Sr", 0.9244, 0.1486, 0.8404], ["O", 0.6918, 0.7266, 0.445], ["O", 0.813, 0.2996, 0.4418], ["O", 0.2588, 0.053, 0.9511], ["O", 0.4998, 0.9434, 0.4475], ["Sr", 0.733, 0.5391, 0.744], ["Ga", 0.9948, 0.907, 0.7794], ["Sr", 0.1925, 0.6466, 0.649], ["O", 0.0864, 0.3103, 0.7768], ["O", 0.1765, 0.481, 0.8606], ["O", 0.5364, 0.5095, 0.4495], ["O", 0.8766, 0.6738, 0.5767], ["O", 0.7066, 0.5273, 0.9582], ["Sr", 0.1444, 0.3426, 0.918], ["O", 0.9343, 0.5948, 0.4542], ["Sr", 0.7744, 0.2346, 0.931], ["O", 0.3228, 0.0305, 0.6605], ["O", 0.3212, 0.1032, 0.8343], ["O", 0.5616, 0.2074, 0.7157], ["O", 0.7339, 0.7829, 0.8666], ["O", 0.6491, 0.1098, 0.4229], ["O", 0.7443, 0.6685, 0.6913], ["Sr", 0.0374, 0.0176, 0.9289], ["O", 0.0429, 0.0003, 0.4437], ["O", 0.5724, 0.8622, 0.6436], ["Ga", 0.9934, 0.5587, 0.5657], ["Sr", 0.4769, 0.7206, 0.4577], ["O", 0.3624, 0.3123, 0.6699], ["Sr", 0.0179, 0.207, 0.4601], ["Sr", 0.8085, 0.6843, 0.9235], ["O", 0.599, 0.9739, 0.7261], ["Sr", 0.9071, 0.6142, 0.6513], ["O", 0.5386, 0.7311, 0.9521], ["O", 0.5593, 0.1258, 0.8751], ["Sr", 0.0477, 0.2678, 0.5657], ["O", 0.1135, 0.1579, 0.88], ["Ga", 0.8408, 0.7106, 0.8329], ["O", 0.8601, 0.0571, 0.8962], ["O", 0.8656, 0.2552, 0.6037], ["O", 0.1793, 0.2456, 0.6181], ["Sr", 0.5468, 0.0847, 0.655], ["Ga", 0.8775, 0.0418, 0.5335], ["O", 0.2391, 0.8469, 0.5429], ["Ga", 0.5152, 0.5653, 0.5471], ["O", 0.4065, 0.6481, 0.5184], ["Sr", 0.1223, 0.6814, 0.8902], ["O", 0.1927, 0.5209, 0.9576], ["O", 0.8768, 0.3323, 0.7129], ["Sr", 0.5743, 0.6177, 0.6539], ["O", 0.378, 0.8751, 0.9816], ["Ga", 0.3986, 0.6016, 0.7366], ["O", 0.8626, 0.3661, 0.9861], ["O", 0.2787, 0.8144, 0.4463], ["Sr", 0.3837, 0.8437, 0.9082], ["O", 0.017, 0.2116, 0.9594], ["Sr", 0.1876, 0.3873, 0.7165], ["Sr", 0.6852, 0.9625, 0.8981], ["O", 0.7371, 0.4957, 0.6164], ["Sr", 0.4078, 0.1855, 0.917], ["O", 0.8548, 0.9628, 0.76], ["Sr", 0.1058, 0.9595, 0.68], ["Sr", 0.2829, 0.3746, 0.8046], ["O", 0.4518, 0.7255, 0.7672], ["Sr", 0.02, 0.7878, 0.4722], ["Sr", 0.7515, 0.5043, 0.4669], ["O", 0.778, 0.0725, 0.6637], ["O", 0.4826, 0.8907, 0.8418], ["O", 0.5724, 0.1056, 0.796], ["O", 0.7335, 0.1109, 0.5206], ["Ga", 0.7344, 0.5902, 0.5755], ["O", 0.6372, 0.1213, 0.5934], ["Sr", 0.6907, 0.3291, 0.5692], ["Ga", 0.2574, 0.1822, 0.6586], ["Sr", 0.7701, 0.1535, 0.7316], ["O", 0.0474, 0.8002, 0.6407], ["O", 0.4576, 0.4626, 0.8372], ["Sr", 0.7092, 0.9408, 0.4734], ["Sr", 0.958, 0.4419, 0.8395], ["O", 0.6763, 0.5276, 0.531], ["Sr", 0.1941, 0.1217, 0.7592], ["O", 0.3745, 0.6637, 0.6879], ["O", 0.8614, 0.8818, 0.9804], ["Sr", 0.3179, 0.9988, 0.4851], ["O", 0.4774, 0.4157, 0.5597], ["Ga", 0.0969, 0.4712, 0.5048], ["O", 0.0601, 0.5014, 0.6082], ["Ga", 0.453, 0.3286, 0.7148], ["Sr", 0.718, 0.8583, 0.5815], ["Sr", 0.0339, 0.8507, 0.5739], ["O", 0.3544, 0.2689, 0.7515], ["O", 0.3554, 0.3785, 0.9076], ["O", 0.9726, 0.77, 0.8069], ["O", 0.8779, 0.8855, 0.5182], ["Sr", 0.645, 0.294, 0.8323], ["O", 0.3672, 0.6492, 0.8872], ["Sr", 0.4277, 0.8354, 0.5862], ["Ga", 0.2627, 0.6856, 0.5426], ["O", 0.1378, 0.644, 0.4246], ["Ga", 0.1811, 0.0385, 0.8529], ["O", 0.9529, 0.4442, 0.5309], ["O", 0.016, 0.7497, 0.9472], ["O", 0.1079, 0.629, 0.5288], ["O", 0.8798, 0.0023, 0.5869], ["Ga", 0.7983, 0.1152, 0.6146], ["O", 0.0831, 0.0161, 0.8096], ["O", 0.8689, 0.8654, 0.42], ["O", 0.8153, 0.3194, 0.8715], ["O", 0.6823, 0.0447, 0.9626], ["O", 0.9223, 0.6219, 0.8696], ["O", 0.0656, 0.5377, 0.6913], ["O", 0.9221, 0.5073, 0.7757], ["Ga", 0.498, 0.0926, 0.7489], ["O", 0.3679, 0.9993, 0.7542], ["O", 0.5548, 0.2789, 0.9578], ["O", 0.3087, 0.6413, 0.5911], ["O", 0.8203, 0.2697, 0.7899], ["Sr", 0.6607, 0.8843, 0.7865], ["O", 0.094, 0.4206, 0.4559], ["O", 0.2066, 0.3853, 0.5308], ["O", 0.2456, 0.1877, 0.4524], ["O", 0.454, 0.145, 0.5219], ["Ga", 0.9341, 0.3504, 0.7609], ["Ga", 0.4766, 0.0539, 0.836], ["O", 0.5885, 0.6734, 0.5823], ["O", 0.1138, 0.8717, 0.7438], ["Sr", 0.3856, 0.3286, 0.4959], ["Sr", 0.4256, 0.8661, 0.702], ["O", 0.2638, 0.5422, 0.759], ["Sr", 0.3014, 0.855, 0.7973], ["Sr", 0.2947, 0.4139, 0.594], ["O", 0.3802, 0.3942, 0.9928], ["Sr", 0.9856, 0.3238, 0.6557], ["Sr", 0.0677, 0.6419, 0.7527], ["O", 0.3789, 0.3597, 0.423], ["O", 0.5116, 0.4796, 0.7239], ["Sr", 0.535, 0.6651, 0.8322], ["Ga", 0.5838, 0.079, 0.5421], ["O", 0.1319, 0.1775, 0.6939], ["Sr", 0.7487, 0.8771, 0.6904], ["O", 0.7225, 0.6734, 0.7977]]}, "structure_after_r2scan": {"lattice_angstrom": [[11.361, 0.0, 0.0], [0.0, 11.361, 0.0], [0.0, 0.0, 35.296]], "sites_fractional": [["Ge", 0.9854, 0.9672, 0.3977], ["Ge", 0.2711, 0.2539, 0.4041], ["Ge", 0.0348, 0.5226, 0.4178], ["Ge", 0.2406, 0.7445, 0.4011], ["Ge", 0.5334, 0.013, 0.4019], ["Ge", 0.7441, 0.2315, 0.4012], ["Ge", 0.484, 0.4687, 0.4026], ["Ge", 0.7674, 0.7501, 0.3986], ["Ge", 0.1245, 0.3768, 0.3681], ["Ge", 0.382, 0.1197, 0.3638], ["Ge", 0.1259, 0.866, 0.3578], ["Ge", 0.379, 0.6207, 0.3639], ["Ge", 0.6258, 0.3665, 0.3619], ["Ge", 0.8796, 0.121, 0.361], ["Ge", 0.6331, 0.8717, 0.3602], ["Ge", 0.8876, 0.6051, 0.3648], ["Ge", 0.0049, 0.2536, 0.3232], ["Ge", 0.2522, 0.0001, 0.3221], ["Ge", 0.9936, 0.7413, 0.321], ["Ge", 0.248, 0.4973, 0.3236], ["Ge", 0.499, 0.2467, 0.3214], ["Ge", 0.7519, 0.0006, 0.3205], ["Ge", 0.5001, 0.7487, 0.3223], ["Ge", 0.7504, 0.4987, 0.3226], ["Ge", 0.125, 0.125, 0.2816], ["Ge", 0.375, 0.375, 0.2816], ["Ge", 0.125, 0.625, 0.2816], ["Ge", 0.375, 0.875, 0.2816], ["Ge", 0.625, 0.125, 0.2816], ["Ge", 0.875, 0.375, 0.2816], ["Ge", 0.625, 0.625, 0.2816], ["Ge", 0.875, 0.875, 0.2816], ["Ge", 0.0, 0.0, 0.2414], ["Ge", 0.25, 0.25, 0.2414], ["Ge", 0.0, 0.5, 0.2414], ["Ge", 0.25, 0.75, 0.2414], ["Ge", 0.5, 0.0, 0.2414], ["Ge", 0.75, 0.25, 0.2414], ["Ge", 0.5, 0.5, 0.2414], ["Ge", 0.75, 0.75, 0.2414], ["Ge", 0.125, 0.375, 0.2012], ["Ge", 0.375, 0.125, 0.2012], ["Ge", 0.125, 0.875, 0.2012], ["Ge", 0.375, 0.625, 0.2012], ["Ge", 0.625, 0.375, 0.2012], ["Ge", 0.875, 0.125, 0.2012], ["Ge", 0.625, 0.875, 0.2012], ["Ge", 0.875, 0.625, 0.2012], ["Ge", 0.0, 0.25, 0.1609], ["Ge", 0.25, 0.0, 0.1609], ["Ge", 0.0, 0.75, 0.1609], ["Ge", 0.25, 0.5, 0.1609], ["Ge", 0.5, 0.25, 0.1609], ["Ge", 0.75, 0.0, 0.1609], ["Ge", 0.5, 0.75, 0.1609], ["Ge", 0.75, 0.5, 0.1609], ["Ge", 0.125, 0.125, 0.1207], ["Ge", 0.375, 0.375, 0.1207], ["Ge", 0.125, 0.625, 0.1207], ["Ge", 0.375, 0.875, 0.1207], ["Ge", 0.625, 0.125, 0.1207], ["Ge", 0.875, 0.375, 0.1207], ["Ge", 0.625, 0.625, 0.1207], ["Ge", 0.875, 0.875, 0.1207], ["Ge", 0.9999, 0.0024, 0.0796], ["Ge", 0.25, 0.2485, 0.0796], ["Ge", 0.9989, 0.5039, 0.0798], ["Ge", 0.2454, 0.7551, 0.0777], ["Ge", 0.5, 0.0016, 0.0806], ["Ge", 0.7485, 0.2505, 0.0824], ["Ge", 0.4912, 0.5137, 0.0806], ["Ge", 0.7478, 0.7484, 0.0801], ["Ge", 0.1211, 0.3738, 0.0405], ["Ge", 0.3845, 0.1304, 0.039], ["Ge", 0.1238, 0.8857, 0.0352], ["Ge", 0.37, 0.6359, 0.0348], ["Ge", 0.6309, 0.3912, 0.0473], ["Ge", 0.868, 0.1257, 0.0415], ["Ge", 0.6205, 0.8733, 0.0408], ["Ge", 0.8757, 0.6314, 0.0381], ["Ge", 0.9733, 0.2673, 0.0026], ["Ge", 0.2743, 0.9983, 0.9965], ["Ge", 0.9704, 0.7817, 0.9963], ["Ge", 0.2524, 0.4855, 0.9995], ["Ge", 0.4992, 0.2904, 0.0065], ["Ge", 0.7502, 0.991, 0.0022], ["Ge", 0.4857, 0.7825, 0.9939], ["Ge", 0.763, 0.4848, 0.0019], ["Ga", 0.3377, 0.4559, 0.8736], ["O", 0.4842, 0.9244, 0.5439], ["O", 0.1821, 0.8586, 0.8793], ["Sr", 0.4928, 0.4996, 0.9422], ["O", 0.9618, 0.1296, 0.5187], ["Sr", 0.9107, 0.1342, 0.8404], ["O", 0.6956, 0.7252, 0.4423], ["O", 0.8146, 0.2995, 0.4392], ["O", 0.2371, 0.0737, 0.955], ["O", 0.5045, 0.9449, 0.446], ["Sr", 0.6893, 0.5316, 0.7451], ["Ga", 0.9745, 0.8815, 0.7767], ["Sr", 0.1562, 0.6217, 0.6475], ["O", 0.0462, 0.2829, 0.7853], ["O", 0.1723, 0.448, 0.8649], ["O", 0.5357, 0.5154, 0.4466], ["O", 0.8482, 0.6651, 0.5733], ["O", 0.703, 0.5288, 0.9588], ["Sr", 0.163, 0.293, 0.9191], ["O", 0.9444, 0.582, 0.4546], ["Sr", 0.7791, 0.2358, 0.9327], ["O", 0.2849, 0.006, 0.6433], ["O", 0.2885, 0.0341, 0.8231], ["O", 0.5284, 0.1777, 0.719], ["O", 0.7432, 0.7959, 0.8643], ["O", 0.6513, 0.1111, 0.4188], ["O", 0.7067, 0.653, 0.6899], ["Sr", 0.0235, 0.0031, 0.9306], ["O", 0.0418, 0.0013, 0.4421], ["O", 0.5401, 0.8508, 0.6426], ["Ga", 0.9638, 0.5533, 0.5606], ["Sr", 0.477, 0.721, 0.4593], ["O", 0.3548, 0.2609, 0.6642], ["Sr", 0.0175, 0.2058, 0.4592], ["Sr", 0.8015, 0.6828, 0.9238], ["O", 0.5902, 0.94, 0.7303], ["Sr", 0.87, 0.6021, 0.6471], ["O", 0.5421, 0.7423, 0.9493], ["O", 0.5109, 0.0552, 0.8799], ["Sr", 0.0051, 0.2716, 0.5625], ["O", 0.1015, 0.1242, 0.8783], ["Ga", 0.8268, 0.6928, 0.8338], ["O", 0.847, 0.0566, 0.8986], ["O", 0.8244, 0.2454, 0.6004], ["O", 0.1386, 0.2428, 0.6175], ["Sr", 0.5053, 0.0779, 0.6534], ["Ga", 0.8511, 0.0266, 0.5329], ["O", 0.1982, 0.8387, 0.5398], ["Ga", 0.4834, 0.5636, 0.5456], ["O", 0.3722, 0.6302, 0.5139], ["Sr", 0.1214, 0.643, 0.8998], ["O", 0.2003, 0.5069, 0.9538], ["O", 0.8896, 0.282, 0.7144], ["Sr", 0.5402, 0.6038, 0.6475], ["O", 0.3765, 0.8891, 0.9762], ["Ga", 0.3584, 0.5662, 0.7302], ["O", 0.8635, 0.3722, 0.9863], ["O", 0.2824, 0.813, 0.4435], ["Sr", 0.3834, 0.818, 0.9018], ["O", 0.0004, 0.2085, 0.9577], ["Sr", 0.1209, 0.3476, 0.7179], ["Sr", 0.6805, 0.948, 0.9046], ["O", 0.7027, 0.4911, 0.6128], ["Sr", 0.4336, 0.1549, 0.932], ["O", 0.8421, 0.9387, 0.753], ["Sr", 0.099, 0.9312, 0.6806], ["Sr", 0.2471, 0.3728, 0.8012], ["O", 0.4212, 0.6842, 0.7611], ["Sr", 0.0305, 0.7884, 0.4718], ["Sr", 0.7517, 0.5005, 0.4674], ["O", 0.7333, 0.0629, 0.6605], ["O", 0.4561, 0.8432, 0.8341], ["O", 0.5411, 0.0725, 0.7986], ["O", 0.697, 0.0628, 0.5192], ["Ga", 0.7052, 0.5855, 0.5712], ["O", 0.5998, 0.1116, 0.5909], ["Sr", 0.6396, 0.3244, 0.5701], ["Ga", 0.2258, 0.1593, 0.6525], ["Sr", 0.7469, 0.1271, 0.7284], ["O", 0.0128, 0.7794, 0.6417], ["O", 0.4347, 0.4266, 0.8315], ["Sr", 0.7249, 0.9398, 0.4637], ["Sr", 0.9386, 0.4277, 0.841], ["O", 0.6428, 0.5191, 0.5278], ["Sr", 0.1737, 0.0959, 0.7614], ["O", 0.3428, 0.6367, 0.6824], ["O", 0.857, 0.8887, 0.9799], ["Sr", 0.3234, 0.001, 0.4829], ["O", 0.4422, 0.4185, 0.5619], ["Ga", 0.0653, 0.4739, 0.4987], ["O", 0.0249, 0.4883, 0.6028], ["Ga", 0.4139, 0.295, 0.7131], ["Sr", 0.6508, 0.865, 0.5806], ["Sr", 0.9966, 0.8366, 0.5739], ["O", 0.3004, 0.2604, 0.7478], ["O", 0.3736, 0.3391, 0.9073], ["O", 0.9411, 0.7403, 0.7998], ["O", 0.8785, 0.8788, 0.5131], ["Sr", 0.6145, 0.2681, 0.8315], ["O", 0.3765, 0.6092, 0.8883], ["Sr", 0.3526, 0.8603, 0.5935], ["Ga", 0.2374, 0.6816, 0.5406], ["O", 0.1353, 0.6453, 0.4207], ["Ga", 0.1571, 0.9964, 0.8524], ["O", 0.9189, 0.4451, 0.5241], ["O", 0.0017, 0.7375, 0.9498], ["O", 0.0837, 0.6217, 0.5265], ["O", 0.8402, 0.9861, 0.5855], ["Ga", 0.76, 0.1044, 0.6117], ["O", 0.0501, 0.9836, 0.8106], ["O", 0.8766, 0.8596, 0.4157], ["O", 0.7888, 0.307, 0.8691], ["O", 0.6724, 0.0519, 0.9648], ["O", 0.9116, 0.6091, 0.8709], ["O", 0.0193, 0.5088, 0.6858], ["O", 0.8823, 0.4776, 0.7742], ["Ga", 0.4828, 0.0517, 0.7496], ["O", 0.3437, 0.9725, 0.7436], ["O", 0.5693, 0.2865, 0.9621], ["O", 0.2744, 0.6406, 0.5899], ["O", 0.7778, 0.234, 0.7882], ["Sr", 0.6661, 0.8699, 0.7928], ["O", 0.1001, 0.4173, 0.4515], ["O", 0.1667, 0.3783, 0.5269], ["O", 0.2432, 0.1889, 0.4487], ["O", 0.4401, 0.1667, 0.5162], ["Ga", 0.8964, 0.3184, 0.7646], ["Ga", 0.4438, 0.0067, 0.8354], ["O", 0.562, 0.6709, 0.5782], ["O", 0.0977, 0.8415, 0.7435], ["Sr", 0.3539, 0.3424, 0.492], ["Sr", 0.4286, 0.8226, 0.7031], ["O", 0.2165, 0.5218, 0.7521], ["Sr", 0.2744, 0.8247, 0.7893], ["Sr", 0.2532, 0.4075, 0.5897], ["O", 0.379, 0.3875, 0.9917], ["Sr", 0.9495, 0.3103, 0.6514], ["Sr", 0.0227, 0.618, 0.7467], ["O", 0.3768, 0.3638, 0.4196], ["O", 0.4733, 0.4475, 0.7204], ["Sr", 0.4997, 0.6318, 0.8251], ["Ga", 0.5455, 0.0736, 0.5392], ["O", 0.1182, 0.1414, 0.6922], ["Sr", 0.7324, 0.8633, 0.6878], ["O", 0.698, 0.6509, 0.8021]]}, "definitions": "The barrier for holes is the channel's valence edge less the insulator's, and that for electrons is the insulator's conduction edge less the channel's. By our own rule, the glass's valence edge passes over one filled level for every 20 anions, which in oxides usually puts it 0.2 to 0.7 eV under the highest, and with nitrogen can put it further. Its conduction edge passes over up to as many empty levels that are spread over fewer than ten atoms.", "run_times": ["r²SCAN and HSE06 on the channel's crystal in our DFT code (8 atoms): 44 s on 16 vCPUs (Intel Xeon).", "melt, quench and vibrations of the glass with PET-MAD, 6 runs (101 atoms): 929 to 975 s each on 4 vCPUs (Intel Xeon).", "r²SCAN relaxation of the glass in our DFT code, 6 runs (101 atoms): 271 to 948 s each on 16 vCPUs (Intel Xeon).", "levels of the glass in our DFT code, once with HSE06 and twice with dielectric-dependent PBE0, 6 runs (101 atoms): 390 to 1,043 s each on 16 vCPUs (Intel Xeon).", "melt and quench of the insulator on the channel with PET-MAD, 10 runs (233 atoms): 810 to 2,174 s each on 16 vCPUs (AMD EPYC).", "r²SCAN relaxation of the stack in our DFT code, 10 runs (233 atoms): 256 to 824 s each on 16 vCPUs (AMD EPYC, Intel Xeon)."]}